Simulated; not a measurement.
{"formula": "KPuO2(CO3)", "space_group": "P6_3/mmc", "property": "relaxed structure and formation energy", "method": {"name": "r²SCAN", "program": "dft", "known_error": "On compounds of Pa to Cm in our tests, with or without rVV10, it missed over 50 measured formation enthalpies by 0.07 to 0.08 eV per atom and 147 volumes by 2.2% on average."}, "notes": ["The values with spin–orbit coupling rest on a further run, with no atom moved and the spins started along c. All the others leave it out. With Pa to Cm we haven't tested the coupling's effect on the formation energy against measurement, and it can differ much between functionals and between programs.", "The hull is built from a list of measured and predicted phases of these elements, in the same method. Most of those were relaxed by a learned potential and then loosely by DFT, which in a few left the potential's cell as it was.", "In our tests the cohesive energies of Th to Cm missed by up to 1 eV per atom.", "The density takes Pu's mass number as 244.", "A label such as O1 counts that element's sites, in the structure's order.", "Our list of phases has no other structure of this formula, so none was compared.", "A partly filled 5f shell has several states in r²SCAN, and a calculation can end in one that is up to 0.1 eV per atom above the lowest, with another gap and another ranking of the magnetic orders.", "The moments on plutonium are the spins alone, without the orbital moment, which opposes the spin and is usually as large or larger. The real moments on plutonium, and their order, may be quite different, or they may vanish.", "Plutonium has no stable isotope, so this crystal is radioactive.", "Its gap is called direct or indirect in the zone of the magnetic cell, which is twice as large as the crystal's primitive cell and folds its bands. r²SCAN puts the filled 5f levels of plutonium too high and the empty ones too low, so the real gap may be much wider than r²SCAN's, as it was by 1.5 to 2 eV in our tests of three dioxides.", "With spin–orbit coupling a gap in r²SCAN is usually too narrow, so it needn't be nearer the real one than the gap without.", "r²SCAN can choose the wrong magnetic order, or give one to a crystal that really has none."], "values": {"formation_energy_eV_per_atom": -2.456, "energy_above_hull_meV_per_atom": 0, "cohesive_energy_eV_per_atom": 5.69, "band_gap_eV": 2.12, "gap_is_direct": false, "least_direct_gap_eV": 2.18, "density_g_per_cm3": 5.58, "volume_Å3_per_atom": 13.95, "magnetic_order": "antiferromagnetic", "kind_of_order_is_decided_in_this_method": true, "net_moment_μB_per_formula_unit": 0.0, "formation_energy_with_spin_orbit_eV_per_atom": -2.467, "band_gap_with_spin_orbit_eV": 1.76, "dimensions_of_bonding": 3, "is_polar": false, "nearest_neighbours_Å": {"C–O": 1.28, "Pu–O": 1.8, "K–O": 2.99}, "neighbours": {"K": "12 O (6 at 2.99 and 6 at 3.02 Å) [KO₁₂ icosahedron]", "Pu": "8 O (2 at 1.80 and 6 at 2.55 Å, the nearest two 180° apart) [distorted PuO₈ hexagonal bipyramid]", "C": "3 O at 1.28 Å", "O1": "1 Pu at 1.80 Å and 3 K at 3.02 Å", "O2": "1 C at 1.28 Å, 2 Pu at 2.55 Å and 2 K at 2.99 Å"}, "shortest_distances_of_other_pairs_Å": {"K–Pu": 3.85}, "lowest_mixture_of_other_formulas": [{"formula": "K4PuO2(CO3)3", "space_group": "C2/c", "share_of_atoms": 0.594, "formation_energy_eV_per_atom": -2.1, "structure_is_from": "OQMD"}, {"formula": "PuO2(CO3)", "space_group": "Imm2", "share_of_atoms": 0.219, "formation_energy_eV_per_atom": -2.214, "structure_is_by_analogy": true}, {"formula": "PuO2", "space_group": "Fm-3m", "share_of_atoms": 0.188, "formation_energy_eV_per_atom": -3.581, "structure_is_from": "the Materials Project"}], "energy_above_that_mixture_meV_per_atom": -53}, "measured": ["Measured at an unlisted temperature: a = 5.090 Å and c = 9.830 Å (Ellinger and Zachariasen, Journal of Physical Chemistry 58, 405, 1954; COD 1527343). The relaxed volume is 1.2% larger. In the measured cell, the relaxed fractional coordinates put every atom within 0.16 Å of its measured place. One Pu atom's 2 nearest O in the measured crystal lie at a mean of 1.94 Å, and in the relaxed one the same atoms lie at a mean of 1.80 Å. Either the calculation or the measurement may be at fault, since published coordinates are often much less sure than the cell.", "Measured: volume 13.78 Å³/atom (diffraction)."], "structure": {"cell": {"a": 5.093, "c": 9.94}, "sites": [["K", "2a", 0, 0, 0], ["Pu", "2c", "1/3", "2/3", 0.25], ["C", "2d", "1/3", "2/3", 0.75], ["O", "4f", "1/3", "2/3", 0.0692], ["O", "6h", 0.8122, 0.6244, 0.25]], "relaxed_in": "r²SCAN", "before_relaxation": {"source": "a measured one from the Crystallography Open Database", "space_group": "P6_3/mmc", "cell": {"a": 5.09, "c": 9.83}, "sites": [["K", "2a", 0, 0, 0], ["Pu", "2c", "1/3", "2/3", 0.25], ["C", "2d", "1/3", "2/3", 0.75], ["O", "4f", "1/3", "2/3", 0.053], ["O", "6h", 0.812, 0.624, 0.25]]}}, "notes_on_the_results": {"notes": ["DFT reaches this structure both by itself and after a learned potential has taken the relaxation's first steps. No distortion of lower symmetry was looked for, except any that an order of spins or orbitals brings, so the crystal may be unstable against one.", "Through its 8 O, Pu shares edges with 3 C, and corners with 6 Pu. Through its 3 O, C shares edges with 3 Pu. That count leaves out K.", "The formation energy is relative to bcc K, distorted δ-Pu (not its usual form, antiferromagnetic in r²SCAN, unlike the real metal), graphite and O₂ molecules.", "The relaxed crystal is itself among the listed phases, one from the Materials Project, and the Materials Project or the COD lists a sample in its space group."]}, "run_times": {"relaxation_and_ground_state": ["r²SCAN single point, 9 runs (16 atoms): from 6 s (75 k-points, light settings) to 44 s (256 k-points, spin-polarised) on 4 vCPUs (AMD EPYC), summing to 2.9 min.", "r²SCAN single point, 12 runs (spin-polarised): from 12 s (16 atoms, 75 k-points, light settings) to 35 s (32 atoms, 128 k-points) on 16 vCPUs (AMD EPYC), summing to 4.7 min.", "r²SCAN relaxation (16 atoms, 75 k-points, spin-polarised, 8 steps): 44 s on 16 vCPUs (AMD EPYC).", "r²SCAN relaxation (16 atoms, 32 k-points, spin-polarised, 7 steps): 53 s on 4 vCPUs (AMD EPYC).", "r²SCAN single point with band energies, 3 runs (32 atoms, spin-polarised): from 19 s (16 k-points, bands at 10 k-points) to 59 s (128 k-points, bands at 35 k-points) on 16 vCPUs (AMD EPYC), summing to 2.1 min.", "r²SCAN+SOC single point with band energies, 2 runs (32 atoms, 16 k-points): 3.4 min (bands at 10 k-points) and 22 min (with a search for the band edges over many further k-points) on 16 vCPUs (AMD EPYC).", "Together these used 9.2 vCPU-hours."]}}